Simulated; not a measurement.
{"formula": "Al3.733Y0.267C3", "space_group": "R-3m", "property": "random alloy", "of": {"alloy": "(Al1-xYx)4C3", "x": 0.067}, "method": {"name": "r²SCAN on a special quasirandom cell of 105 atoms, at 0 K and without the entropy of mixing; the gap is HSE06's without spin–orbit coupling, self-consistent on one k-point, plus what a dense mesh adds in the end members, and with degenerate band edges averaged", "program": "The DFT code, and icet 4.0 for the arrangement", "known_error": "In our tests on 150 semiconductors to which it gave 1 to 4 eV, HSE06 missed the measured gap by 0.3 eV on average, and was up to about 1 eV too narrow in ionic ones."}, "notes": ["In our tests two codes' mixing energies differed by up to 1.3 meV per atom, which here would be 0.04 eV in the interaction parameter.", "The cell holds only 4 Y atoms, so it is a rough stand-in for a random alloy.", "The distances are means over each shared site's 4 nearest atoms.", "Y is spread evenly over 2 kinds of site, though real atoms may prefer one.", "Coordinates of k are in the reciprocal axes of the conventional cell."], "caution": "Some of these results are doubtful; see the notes after them.", "values": {"band_gap_eV": 1.83, "band_gap_with_spin_orbit_eV": 1.83, "gap_type": null, "bowing_at_this_x_eV": null, "end_members_gaps_in_this_structure_eV": {"Al4C3": 2.15, "Y4C3": 0.53}, "mixing_energy_meV_per_atom": 48.9, "interaction_parameter_eV_per_shared_site": 1.374, "formation_energy_eV_per_atom": -0.173, "density_g_per_cm3": 3.16, "volume_Å3_per_atom": 12.03, "volume_above_vegards_law_percent": 0.6, "mean_nearest_neighbour_distances_Å": {"Al–C": 2.08, "Y–C": 2.3}}, "structure": {"cell": {"a": 3.396, "c": 25.283}, "sites": [[{"Al": 0.933, "Y": 0.067}, "6c", 0, 0, 0.1299], [{"Al": 0.933, "Y": 0.067}, "6c", 0, 0, 0.2933], ["C", "3a", 0, 0, 0], ["C", "6c", 0, 0, 0.2165]], "relaxed_in": "r²SCAN", "starting_structure": "one between the relaxed Al4C3 and Y4C3, both begun in the structure of Al4C3, which is a measured one from the Crystallography Open Database"}, "ground_state": {"method": "r²SCAN", "program": "dft", "energy_above_hull_meV_per_atom": 104}, "notes_on_the_results": {"notes": ["The semilocal gap was 0.06 eV narrower at other k-points than at the end members' valleys, so the gap is too wide by about that.", "The valence top has only 26% of its weight at Γ, unlike an end member's, so the gap counts as neither direct nor indirect. It may be narrower in a larger cell.", "The bowing has no value, since a band edge is unlike the end members'. Taken as they stand, the gaps would give 5.28 eV.", "That figure is of the gap from Γ to zone-boundary point k = (0.5, 0, 0.5), which is 2.15 eV in Al4C3 and 2.16 in Y4C3.", "Among measured and predicted phases the hull is of Al4C3 (R-3m) and YAl3C3 (P6_3mc), and lies 55 meV per atom below the end members in this structure, from which the mixing energy is taken.", "The structure is the supercell's average, in Al4C3's symmetry, and the atoms lie up to 0.33 Å from its sites. A learned potential took the relaxation's first steps, and DFT finished it.", "The formation energy is relative to fcc Al, hcp Y (ferromagnetic in r²SCAN, unlike the real metal; the moments lower that metal by about 40 meV per Y atom) and graphite."]}, "run_times": {"this_property": ["r²SCAN single point, 2 runs (7 atoms): 3 s (121 k-points, spin-polarised) and 3 s (578 k-points) on 4 vCPUs (AMD EPYC).", "r²SCAN relaxation (7 atoms, 121 k-points, 5 steps): 3 s on 4 vCPUs (AMD EPYC).", "r²SCAN single point with band energies, 2 runs (7 atoms, 121 k-points): 3 s (bands at 95 k-points) and 9 s (bands at 22 k-points) on 4 vCPUs.", "The learned potential PET-MAD, first guess at the structure, which DFT may not use (7 atoms): 13 s on 4 vCPUs (AMD EPYC).", "r²SCAN single point, 9 runs (7 atoms): from 6 s (100 k-points, spin-polarised) to 16 s (338 k-points) on 4 vCPUs, summing to 93 s.", "r²SCAN relaxation, 3 runs (7 atoms): from 6 s (50 k-points, 7 steps) to 11 s (144 k-points, 6 steps) on 4 vCPUs, summing to 24 s.", "r²SCAN relaxation (105 atoms, 2×2×2 k-mesh, 5 steps): 38 s on 16 vCPUs (Intel Xeon).", "r²SCAN single point with band energies, 4 runs (7 atoms): from 6 s (15 k-points, bands at 5 k-points) to 20 s (169 k-points, bands at 89 k-points) on 4 vCPUs (Intel Xeon), summing to 43 s.", "r²SCAN single point with band energies (105 atoms, 1 k-point, bands at 8 k-points): 18 s on 16 vCPUs (Intel Xeon).", "The learned potential PET-MAD, relaxations of the shaken end members, with the choice of their supercell (105 atoms): 24 s on 4 vCPUs (Intel Xeon).", "HSE06 single point with band energies, 4 runs (7 atoms, bands at 5 k-points): from 7 s (98 k-points) to 10 s (15 k-points) on 16 vCPUs, summing to 36 s.", "icet and the learned potential PET-MAD, search for a special quasirandom structure, and its relaxation to start DFT from (105 atoms): 48 s on 4 vCPUs (Intel Xeon).", "r²SCAN+SOC single point with band energies, 2 runs (7 atoms, 15 k-points, bands at 5 k-points): 8 to 15 s each on 4 vCPUs (Intel Xeon).", "HSE06 single point with unfolded bands (105 atoms, 1 k-point, bands at 4 k-points): 8.4 min on 16 vCPUs (Intel Xeon).", "Together these used 3.0 vCPU-hours.", "Its runs, timed or not, include those on its pure end members."]}}